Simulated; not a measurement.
{"formula": "SrGa2(SeO3)4", "space_group": "P-1", "property": "relaxed structure and formation energy", "method": {"name": "r²SCAN", "program": "dft", "known_error": "On oxides and halides in our tests, it missed measured formation enthalpies by 0.07 eV per atom and volumes by 1% on average. Its competing phases and elements may have used any of our builds. Put on one zero, their energies agreed within 0.13 meV per atom in nine of ten, but about one magnetic run in fifty ended in another state."}, "notes": ["A learned potential took the relaxation's first steps, and DFT finished it. No distortion of lower symmetry was looked for, except any that an order of spins or orbitals brings, so the crystal may be unstable against one.", "The hull is built from a list of measured and predicted phases of these elements, in the same method. Most of those were relaxed by a learned potential and then loosely by DFT, which in a few left the potential's cell as it was.", "A label such as Ga1 counts that element's sites, in the structure's order.", "Our list of phases has no other structure of this formula, so none was compared.", "The gap in r²SCAN is typically 20 to 30% too narrow, by our tests."], "structure": {"cell": {"a": 5.148, "b": 6.886, "c": 14.879, "alpha": 85.79, "beta": 89.32, "gamma": 84.36}, "sites": [["Sr", "2i", 0.0725, 0.0067, 0.2507], ["Ga", "1a", 0, 0, 0], ["Ga", "1b", 0, 0, 0.5], ["Ga", "2i", 0.466, 0.4982, 0.249], ["Se", "2i", 0.0325, 0.5559, 0.6218], ["Se", "2i", 0.0372, 0.4445, 0.8797], ["Se", "2i", 0.4617, 0.1975, 0.5856], ["Se", "2i", 0.4849, 0.1961, 0.0834], ["O", "2i", 0.0015, 0.282, 0.9688], ["O", "2i", 0.0705, 0.7148, 0.5316], ["O", "2i", 0.121, 0.6516, 0.2061], ["O", "2i", 0.1927, 0.6519, 0.7073], ["O", "2i", 0.2027, 0.063, 0.6043], ["O", "2i", 0.2166, 0.9286, 0.8933], ["O", "2i", 0.2864, 0.3843, 0.3521], ["O", "2i", 0.2944, -0.0113, 0.4166], ["O", "2i", 0.2994, 1.0039, 0.081], ["O", "2i", 0.3606, 0.3929, 0.8561], ["O", "2i", 0.3972, 0.2542, 0.1907], ["O", "2i", 0.4958, 0.7514, 0.3051]], "relaxed_in": "r²SCAN", "before_relaxation": {"source": "a calculated one from the Open Quantum Materials Database", "space_group": "P-1", "cell": {"a": 5.141, "b": 6.824, "c": 14.681, "alpha": 85.7, "beta": 89.34, "gamma": 83.82}, "sites": [["Sr", "2i", 0.0723, 0.0055, 0.2508], ["Ga", "1a", 0, 0, 0], ["Ga", "1b", 0, 0, 0.5], ["Ga", "2i", 0.462, 0.498, 0.2493], ["Se", "2i", 0.0387, 0.5475, 0.6204], ["Se", "2i", 0.0415, 0.453, 0.8806], ["Se", "2i", 0.459, 0.1964, 0.5861], ["Se", "2i", 0.4839, 0.195, 0.0823], ["O", "2i", 0.0011, 0.2897, 0.9734], ["O", "2i", 0.0824, 0.7072, 0.5266], ["O", "2i", 0.1079, 0.6528, 0.2076], ["O", "2i", 0.1887, 0.6538, 0.7089], ["O", "2i", 0.1966, 0.0608, 0.6071], ["O", "2i", 0.2126, 0.9308, 0.8902], ["O", "2i", 0.2909, 0.3947, 0.3591], ["O", "2i", 0.2992, 0.0001, 0.4165], ["O", "2i", 0.3074, 0.9924, 0.0803], ["O", "2i", 0.3744, 0.4009, 0.8628], ["O", "2i", 0.3862, 0.2517, 0.1923], ["O", "2i", 0.497, 0.7578, 0.3008]]}}, "values": {"formation_energy_eV_per_atom": -1.485, "energy_above_hull_meV_per_atom": 0, "cohesive_energy_eV_per_atom": 4.2, "band_gap_eV": 4.67, "gap_is_direct": false, "least_direct_gap_eV": 4.71, "density_g_per_cm3": 4.66, "volume_Å3_per_atom": 13.78, "magnetic_order": "none", "dimensions_of_bonding": 3, "is_polar": false, "nearest_neighbours_Å": {"Se–O": 1.69, "Ga–O": 1.93, "Sr–O": 2.57}, "neighbours": {"Sr": "8 O at 2.57 to 2.77 Å [1 more O at 3.38 Å]", "Ga1 and Ga2": "6 O at 1.95 to 1.99 Å [GaO₆ octahedron, angles 85 to 95°]", "Ga3": "6 O at 1.93 to 2.06 Å [GaO₆ octahedron, angles 80 to 99°]", "Se1, Se2, Se3 and Se4": "3 O at 1.69 to 1.73 Å [SeO₃ trigonal pyramid]", "O1, O2, O7 and O10": "1 Se at 1.69 to 1.71 Å and 1 Ga at 1.93 to 1.98 Å (Se–O–Ga 124 to 141°)", "O3, O4, O5, O6, O8, O9, O11 and O12": "1 Se at 1.71 to 1.73 Å, 1 Ga at 1.95 to 2.06 Å (Se–O–Ga 116 to 132°) and 1 Sr at 2.57 to 2.77 Å"}, "shortest_distances_of_other_pairs_Å": {"Sr–Ga": 3.72}, "lowest_mixture_of_other_formulas": [{"formula": "Sr3Ga2(SeO3)6", "space_group": "R-3c", "share_of_atoms": 0.509, "formation_energy_eV_per_atom": -1.696, "structure_is_by_analogy": true}, {"formula": "Ga2(SeO3)3", "space_group": "P6_3/m", "share_of_atoms": 0.491, "formation_energy_eV_per_atom": -1.233, "structure_is_by_analogy": true}], "energy_above_that_mixture_meV_per_atom": -16}, "notes_on_the_results": {"notes": ["Through its 8 O, Sr shares edges with 3 Ga and 2 Se, and corners with 2 Ga and 4 Se. Through their 6 O, Ga1 and Ga2 each share edges with 2 Sr, and corners with 6 Se. Through its 6 O, Ga3 shares an edge with 1 Sr, and corners with 2 Sr and 6 Se. Through their 3 O, Se1 and Se2 each share corners with 1 Sr and 3 Ga. Through their 3 O, Se3 and Se4 each share an edge with 1 Sr, and corners with 1 Sr and 3 Ga.", "The formation energy is relative to fcc Sr (ferromagnetic in r²SCAN, unlike the real metal; the moments lower that metal by about 8 meV per Sr atom), α-Ga, trigonal Se and O₂ molecules.", "The relaxed crystal is itself among the listed phases, one from OQMD.", "No moments survive from a start with parallel spins.", "The band gap is indirect, from the zone-boundary point k = (0.5, 0, 0.5) to a point near k = (0.25, −0.18, 0.09). The least direct gap lies at a point near k = (0.25, −0.18, 0.09). Here k is in the reciprocal axes of the conventional cell."]}, "run_times": {"relaxation_and_ground_state": ["The learned potential PET-MAD, first guess at the structure, which DFT may not use (38 atoms): 16 s on 4 vCPUs (Intel Xeon).", "r²SCAN single point, 2 runs (38 atoms): 18 s (24 k-points, spin-polarised) and 24 s (80 k-points) on 16 vCPUs (AMD EPYC).", "r²SCAN relaxation (38 atoms, 24 k-points, 6 steps): 21 s on 16 vCPUs (AMD EPYC).", "r²SCAN single point with band energies, 3 runs (38 atoms, 24 k-points): from 16 s (bands at 30 k-points) to 30 s (bands at 83 k-points) on 16 vCPUs (AMD EPYC), summing to 70 s.", "Together these used 37 vCPU-minutes."]}}